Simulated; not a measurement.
{"formula": "Ba2PdAl4Si3", "space_group": "P-4m2", "property": "electric field gradients and quadrupole couplings", "method": {"name": "r²SCAN", "program": "our DFT code", "known_error": "In our tests on 74 crystals, 83 quadrupole couplings of various elements lay typically 10% from the measured ones, and within 25% four times in five, though small ones can be far off."}, "notes": ["The gradients are for atoms at rest. Vzz is the tensor's principal value of largest size. A coupling is the size of eQVzz/h, for the isotope's tabulated quadrupole moment Q (Stone, IAEA, INDC(NDS)-0833, 2021). A site's number counts its element's sites in the structure's order.", "The gradient at Pd is what is left of large parts that cancel. In our repeats of gradients over 0.3 × 10²¹ V/m² that passed our other checks, our DFT code's and VASP's sizes differed by over a quarter at 3 of 36 sites of Pd and 12 of 55 of Pt."], "caution": "Some of these results are doubtful; see the notes after them.", "values": {"sites": {"Ba": {"Vzz_1e21_V_per_m2": -3.68, "asymmetry": 0.97, "isotope": "137Ba", "quadrupole_coupling_size_MHz": 21.0, "highest_NQR_line_MHz": 12.0}, "Pd": {"Vzz_1e21_V_per_m2": -7.07, "asymmetry": 0.0, "isotope": "105Pd", "quadrupole_coupling_size_MHz": 113, "highest_NQR_line_MHz": 33.8}, "Al1": {"Vzz_1e21_V_per_m2": -1.35, "asymmetry": 0.0, "Vzz_axis": "along c", "isotope": "27Al", "quadrupole_coupling_size_MHz": 4.77, "highest_NQR_line_MHz": 1.43}, "Al2": {"Vzz_1e21_V_per_m2": -1.12, "asymmetry": 0.0, "Vzz_axis": "along c", "isotope": "27Al", "quadrupole_coupling_size_MHz": 3.95, "highest_NQR_line_MHz": 1.19}, "Al3": {"Vzz_1e21_V_per_m2": -2.06, "asymmetry": 0.73, "Vzz_axis": "at right angles to c", "isotope": "27Al", "quadrupole_coupling_size_MHz": 7.3, "highest_NQR_line_MHz": 2.02}, "Si1": {"Vzz_1e21_V_per_m2": -3.78, "asymmetry": 0.0}, "Si2": {"Vzz_1e21_V_per_m2": -0.41, "asymmetry": 0.73}}}, "structure": {"cell": {"a": 4.481, "c": 10.694}, "sites": [["Ba", "2g", 0, 0.5, 0.2475], ["Pd", "1a", 0, 0, 0], ["Al", "1c", 0.5, 0.5, 0.5], ["Al", "1d", 0, 0, 0.5], ["Al", "2g", 0, 0.5, 0.8837], ["Si", "1b", 0.5, 0.5, 0], ["Si", "2g", 0, 0.5, 0.6245]], "relaxed_in": "r²SCAN", "starting_structure": "a calculated one from the Alexandria database"}, "ground_state": {"method": "r²SCAN", "program": "our DFT code", "energy_above_hull_meV_per_atom": 117, "magnetic_order": "none"}, "notes_on_the_results": {"notes": ["By Löwdin's projections, Al1's p orbital along the axis of Vzz holds 0.71 electrons, and the two across it 0.61 each on average; Al2's p orbital along the axis of Vzz holds 0.69 electrons, and the two across it 0.60 each on average; Al3's p orbital along the axis of Vzz holds 0.81 electrons, and the two across it 0.64 each on average. These counts move charge from anions to cations, so they compare only between sites with like neighbours, and to about 0.03 electron. In our tests an imbalance of under 0.2 electron followed the gradient poorly.", "At Ba, Pd, Si1 and Si2, a coarser mesh of k-points may change the gradient by up to a quarter, or by 0.04 × 10²¹ V/m² where it is small.", "Where the asymmetry is near 1, Vzz's sign and axis say little."]}, "run_times": {"this_property": ["Our DFT code, r²SCAN single point with electric field gradients (10 atoms, 1,960 k-points): 15 s on 16 vCPUs (AMD EPYC).", "Our DFT code, r²SCAN single point with electric field gradients (10 atoms, 864 k-points): 25 s on 4 vCPUs (AMD EPYC).", "Our DFT code, r²SCAN single point (10 atoms, 384 k-points): 19 s on 4 vCPUs (AMD EPYC).", "Together these used 6.9 vCPU-minutes."]}}